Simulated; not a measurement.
{"formula": "Ba3In2As4", "space_group": "C2/c", "property": "infrared spectrum", "method": {"name": "r²SCAN+rVV10, from the harmonic vibrations at Γ and the Born charges, with the response to a field in r²SCAN", "program": "dft", "known_error": "In our tests of r²SCAN on 200 measured infrared and Raman lines of 41 crystals, half of the frequencies were within 1.6% and nine in ten within 7%, soft ones worst, but no intensity was compared with a measurement."}, "notes": ["By symmetry, the optical modes are 13Ag + 14Bg, seen in Raman spectra alone; and 12Au + 12Bu, seen in infrared spectra alone.", "Only a few kinds of bond are examined in naming a mode's motion, so it may also stretch others.", "The lines are at their harmonic, transverse frequencies. Stability away from Γ wasn't calculated. Intensities are areas, averaged over directions and for a mole of the formula as it's written. A relative one has the largest as 100, and is null where symmetry forbids the line. Brackets give the direction of the field that is absorbed. Only the main shares of the kinetic energy are given.", "The remaining notes are on the crystal's structure and ground state.", "The gap in r²SCAN+rVV10 is typically 20 to 30% too narrow, by our tests."], "caution": "Some of these results are doubtful; see the notes after them.", "structure": {"cell": {"a": 14.335, "b": 11.154, "c": 7.217, "beta": 90.31}, "sites": [["Ba", "4e", 0, 0.0982, 0.25], ["Ba", "8f", 0.1232, 0.3716, 0.9581], ["In", "8f", 0.204, 0.1231, 0.5835], ["As", "8f", 0.114, 0.3266, 0.472], ["As", "8f", 0.1568, 0.0874, 0.9343]], "relaxed_in": "r²SCAN+rVV10", "starting_structure": "a calculated one from the Open Quantum Materials Database"}, "values": {"infrared_active_lines": 24, "strongest_line_cm-1": 181, "its_intensity_km_per_mol": 347, "total_intensity_km_per_mol": 2454, "highest_polar_longitudinal_frequency_cm-1": 219, "lines": [{"frequency_cm-1": 41, "symmetry": "Ag", "relative_intensity": null, "raman_active": true, "kinetic_energy": "Ba 92%"}, {"frequency_cm-1": 47, "symmetry": "Bu (⊥ b)", "relative_intensity": 17, "raman_active": false, "kinetic_energy": "Ba 64%, In 18%, As 17%"}, {"frequency_cm-1": 49, "symmetry": "Au (∥ b)", "relative_intensity": 0, "raman_active": false, "kinetic_energy": "Ba 85%"}, {"frequency_cm-1": 54, "symmetry": "Ag", "relative_intensity": null, "raman_active": true, "kinetic_energy": "Ba 48%, As 28%, In 24%"}, {"frequency_cm-1": 55, "symmetry": "Bg", "relative_intensity": null, "raman_active": true, "kinetic_energy": "Ba 90%"}, {"frequency_cm-1": 58, "symmetry": "Bu (⊥ b)", "relative_intensity": 4, "raman_active": false, "kinetic_energy": "Ba 61%, In 21%, As 18%"}, {"frequency_cm-1": 63, "symmetry": "Au (∥ b)", "relative_intensity": 0, "raman_active": false, "kinetic_energy": "Ba 50%, As 31%, In 20%"}, {"frequency_cm-1": 64, "symmetry": "Bg", "relative_intensity": null, "raman_active": true, "kinetic_energy": "Ba 76%, As 18%"}, {"frequency_cm-1": 66, "symmetry": "Ag", "relative_intensity": null, "raman_active": true, "kinetic_energy": "In 47%, As 30%, Ba 22%"}, {"frequency_cm-1": 66, "symmetry": "Bg", "relative_intensity": null, "raman_active": true, "kinetic_energy": "Ba 36%, As 36%, In 28%"}, {"frequency_cm-1": 68, "symmetry": "Au (∥ b)", "relative_intensity": 0, "raman_active": false, "kinetic_energy": "In 43%, Ba 35%, As 23%"}, {"frequency_cm-1": 73, "symmetry": "Bg", "relative_intensity": null, "raman_active": true, "kinetic_energy": "Ba 57%, As 28%"}, {"frequency_cm-1": 74, "symmetry": "Bu (⊥ b)", "relative_intensity": 4, "raman_active": false, "kinetic_energy": "Ba 78%, In 17%"}, {"frequency_cm-1": 75, "symmetry": "Au (∥ b)", "relative_intensity": 1, "raman_active": false, "kinetic_energy": "Ba 65%, As 18%, In 16%"}, {"frequency_cm-1": 79, "symmetry": "Ag", "relative_intensity": null, "raman_active": true, "kinetic_energy": "As 45%, In 35%, Ba 20%"}, {"frequency_cm-1": 81, "symmetry": "Bg", "relative_intensity": null, "raman_active": true, "kinetic_energy": "Ba 59%, In 25%, As 16%"}, {"frequency_cm-1": 86, "symmetry": "Ag", "relative_intensity": null, "raman_active": true, "kinetic_energy": "Ba 65%, As 21%"}, {"frequency_cm-1": 88, "symmetry": "Bu (⊥ b)", "relative_intensity": 26, "raman_active": false, "kinetic_energy": "Ba 63%, As 22%, In 16%"}, {"frequency_cm-1": 88, "symmetry": "Bg", "relative_intensity": null, "raman_active": true, "kinetic_energy": "Ba 57%, As 34%"}, {"frequency_cm-1": 89, "symmetry": "Ag", "relative_intensity": null, "raman_active": true, "kinetic_energy": "Ba 76%"}, {"frequency_cm-1": 94, "symmetry": "Bg", "relative_intensity": null, "raman_active": true, "kinetic_energy": "As 51%, In 42%"}, {"frequency_cm-1": 96, "symmetry": "Au (∥ b)", "relative_intensity": 8, "raman_active": false, "kinetic_energy": "As 45%, Ba 32%, In 22%"}, {"frequency_cm-1": 97, "symmetry": "Bu (⊥ b)", "relative_intensity": 34, "raman_active": false, "kinetic_energy": "As 43%, Ba 36%, In 21%"}, {"frequency_cm-1": 99, "symmetry": "Bu (⊥ b)", "relative_intensity": 35, "raman_active": false, "kinetic_energy": "As 61%, In 25%"}, {"frequency_cm-1": 102, "symmetry": "Au (∥ b)", "relative_intensity": 19, "raman_active": false, "kinetic_energy": "Ba 51%, As 27%, In 22%"}, {"frequency_cm-1": 103, "symmetry": "Ag", "relative_intensity": null, "raman_active": true, "kinetic_energy": "As 57%, Ba 23%, In 20%"}, {"frequency_cm-1": 108, "symmetry": "Bg", "relative_intensity": null, "raman_active": true, "kinetic_energy": "In 36%, As 36%, Ba 28%"}, {"frequency_cm-1": 110, "symmetry": "Ag", "relative_intensity": null, "raman_active": true, "kinetic_energy": "In 37%, As 35%, Ba 28%"}, {"frequency_cm-1": 112, "symmetry": "Bu (⊥ b)", "relative_intensity": 7, "raman_active": false, "kinetic_energy": "Ba 64%, As 25%"}, {"frequency_cm-1": 117, "symmetry": "Au (∥ b)", "relative_intensity": 26, "raman_active": false, "kinetic_energy": "In 42%, As 40%, Ba 18%"}, {"frequency_cm-1": 120, "symmetry": "Bg", "relative_intensity": null, "raman_active": true, "kinetic_energy": "Ba 44%, In 32%, As 24%"}, {"frequency_cm-1": 129, "symmetry": "Bu (⊥ b)", "relative_intensity": 93, "raman_active": false, "kinetic_energy": "As 76%, Ba 17%"}, {"frequency_cm-1": 129, "symmetry": "Au (∥ b)", "relative_intensity": 26, "raman_active": false, "kinetic_energy": "As 82%, Ba 17%"}, {"frequency_cm-1": 135, "symmetry": "Ag", "relative_intensity": null, "raman_active": true, "kinetic_energy": "As 70%, Ba 19%"}, {"frequency_cm-1": 138, "symmetry": "Bg", "relative_intensity": null, "raman_active": true, "kinetic_energy": "As 57%, Ba 32%"}, {"frequency_cm-1": 155, "symmetry": "Au (∥ b)", "relative_intensity": 97, "raman_active": false, "kinetic_energy": "As 78%, In 21%", "motion": "stretches In–As"}, {"frequency_cm-1": 158, "symmetry": "Ag", "relative_intensity": null, "raman_active": true, "kinetic_energy": "As 80%, In 19%", "motion": "stretches In–As"}, {"frequency_cm-1": 158, "symmetry": "Bg", "relative_intensity": null, "raman_active": true, "kinetic_energy": "As 67%, In 27%", "motion": "stretches In–As"}, {"frequency_cm-1": 168, "symmetry": "Bu (⊥ b)", "relative_intensity": 3, "raman_active": false, "kinetic_energy": "As 70%, In 23%", "motion": "stretches In–As"}, {"frequency_cm-1": 170, "symmetry": "Bu (⊥ b)", "relative_intensity": 39, "raman_active": false, "kinetic_energy": "As 72%, In 23%", "motion": "stretches In–As"}, {"frequency_cm-1": 171, "symmetry": "Ag", "relative_intensity": null, "raman_active": true, "kinetic_energy": "As 89%", "motion": "stretches In–As"}, {"frequency_cm-1": 175, "symmetry": "Bg", "relative_intensity": null, "raman_active": true, "kinetic_energy": "As 85%", "motion": "stretches In–As"}, {"frequency_cm-1": 177, "symmetry": "Au (∥ b)", "relative_intensity": 26, "raman_active": false, "kinetic_energy": "As 64%, In 35%", "motion": "stretches In–As"}, {"frequency_cm-1": 181, "symmetry": "Bu (⊥ b)", "relative_intensity": 100, "raman_active": false, "kinetic_energy": "As 52%, In 46%", "motion": "stretches In–As"}, {"frequency_cm-1": 186, "symmetry": "Bg", "relative_intensity": null, "raman_active": true, "kinetic_energy": "As 68%, In 29%", "motion": "stretches In–As"}, {"frequency_cm-1": 191, "symmetry": "Au (∥ b)", "relative_intensity": 45, "raman_active": false, "kinetic_energy": "As 65%, In 33%", "motion": "stretches In–As"}, {"frequency_cm-1": 195, "symmetry": "Ag", "relative_intensity": null, "raman_active": true, "kinetic_energy": "As 53%, In 46%", "motion": "stretches In–As"}, {"frequency_cm-1": 201, "symmetry": "Bu (⊥ b)", "relative_intensity": 67, "raman_active": false, "kinetic_energy": "As 74%, In 23%", "motion": "stretches In–As"}, {"frequency_cm-1": 203, "symmetry": "Ag", "relative_intensity": null, "raman_active": true, "kinetic_energy": "As 77%, In 22%", "motion": "stretches In–As"}, {"frequency_cm-1": 205, "symmetry": "Au (∥ b)", "relative_intensity": 30, "raman_active": false, "kinetic_energy": "As 82%, In 17%", "motion": "stretches In–As"}, {"frequency_cm-1": 212, "symmetry": "Bg", "relative_intensity": null, "raman_active": true, "kinetic_energy": "As 72%, In 26%", "motion": "stretches In–As"}]}, "ground_state": {"method": "r²SCAN+rVV10", "program": "dft", "energy_above_hull_meV_per_atom": 0, "magnetic_order": "none"}, "notes_on_the_results": {"notes": ["The second strongest line, at 155 cm⁻¹, is 97% as strong as the strongest, so a small error could make them change places.", "The Born charges, as means over directions and each element's atoms, are 2.74 for Ba, 2.34 for In and −3.22 for As. A line's dipole needn't follow from the mean Born charges, since their principal values run from 1.93 to 3.74 for Ba and from 1.63 to 3.02 for In."]}, "run_times": {"this_property": ["r²SCAN+rVV10 finite-difference Γ-point phonons with their ground state (18 atoms, 48 k-points): 9.1 min on 16 vCPUs (Intel Xeon).", "r²SCAN DFPT permittivity and Born charges with their ground state (18 atoms, 48 k-points, 150-point k-mesh for the density and further k-points of its own for the field's response): 3.8 min on 16 vCPUs (AMD EPYC).", "Together these used 3.4 vCPU-hours."]}}